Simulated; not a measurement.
{"formula": "Ba2Nd2Co4O11", "space_group": "P2/m", "property": "optical response and colour of a metal", "method": {"name": "r²SCAN+U (U = 2.3 eV on Co)", "program": "our DFT code", "known_error": "In our tests on 21 metals, its reflectance near 633 nm missed the measured one by 4 percentage points in the median, but by 19 to 28 in copper, TiN and AuAl₂, and in an earlier test by 38 in VN."}, "notes": ["The spectrum is that of independent particles, without local fields or spin–orbit coupling. The free electrons' damping isn't calculated, but taken as 0.1 eV. The transitions between bands are smeared by 0.1 eV, and their lifetimes, which would smooth peaks and dips, are left out.", "A reflectance is a flat surface's at normal incidence, and the colour is that of its mirror reflection in daylight. They and ε are means over polarisations. The film is free-standing and has that mean ε, and the sunlight is AM1.5G. The sphere is far smaller than the wavelength, and a value for a range is a mean over photon energy.", "These are the figures of the magnetic order that is given, and can change much with that order. The plasma energy and colour can be far off if the moments are false. The 4f electrons of Nd are held in the core, so every transition from or to them is missing.", "The lowest plasmon is taken as the first energy at which ε₁ rises through zero with an ε₂ under 2, or under 5 if that zero is sharp. The strongest peak of energy loss can lie far higher. Over 8 eV ε₁ often grazes zero, so the plasmon can be many eV wide, and another zero could have counted. Its energy hasn't been tested against measurement.", "The remaining notes are on the crystal's structure and ground state.", "A real form can lie above another if it is made at high pressure or temperature. DFT can also misrank two forms, as r²SCAN puts rutile above anatase, and hcp Co above bcc.", "Nd is calculated as trivalent, with its 4f electrons held in the core, so their moment and levels are left out. Its PAW file is pslibrary's, regenerated with an added f projector that was set by agreement with VASP.", "r²SCAN+U can choose the wrong magnetic order, or give one to a crystal that really has none.", "With a U, an order of the d orbitals can distort a crystal far more than it really does."], "caution": "The crystal's structure or ground state is in some doubt; see the notes after the results.", "structure": {"cell": {"a": 7.672, "b": 3.935, "c": 7.871, "beta": 90.18}, "sites": [["Ba", "2m", 0.0002, 0, 0.7511], ["Nd", "2m", 0.4982, 0, 0.7699], ["Co", "2n", 0.2513, 0.5, 0.001], ["Co", "2n", 0.2535, 0.5, 0.4991], ["O", "1b", 0, 0.5, 0], ["O", "1e", 0.5, 0.5, 0], ["O", "1f", 0, 0.5, 0.5], ["O", "2m", 0.2691, 0, 0.9998], ["O", "2m", 0.3021, 0, 0.5011], ["O", "2n", 0.2937, 0.5, 0.7278], ["O", "2n", 0.2989, 0.5, 0.2731]], "relaxed_in": "r²SCAN+U (U = 2.3 eV on Co)", "starting_structure": "a measured one from the Crystallography Open Database"}, "values": {"unscreened_plasma_energy_of_free_electrons_eV": 1.99, "least_unscreened_plasma_energy_over_polarisations_eV": 0.12, "polarisation_of_plasmon_and_onset": "in the direction in which the crystal conducts best", "lowest_plasmon_eV": 21.11, "interband_onset_eV": null, "reflectance_percent": {"450 nm": 23, "550 nm": 23, "633 nm": 21, "650 nm": 21}, "permittivity_at_633_nm": {"ε1": 5.3, "ε2": 3.7}, "interband_ε2": {"0.5 eV": 3.0, "0.75 eV": 3.5, "1 eV": 3.6, "1.25 eV": 2.3, "1.5 eV": 3.6, "2 eV": 3.7, "3 eV": 4.6, "5 eV": 1.4}, "colour_CIELAB": {"L*": 54, "a*": 1, "b*": 0, "C*": 1}, "sunlight_absorbed_by_an_opaque_piece_percent": 75, "daylight_through_a_10_nm_film_percent": 64, "width_of_hyperbolic_range_eV": 0.53, "absorption_of_a_small_sphere_in_water_um2_per_um3": {"400 to 700 nm": 13, "700 to 1350 nm": 7.0}, "mean_interband_ε2_from_800_to_2500_nm": 3.2}, "ground_state": {"method": "r²SCAN+U", "program": "our DFT code", "energy_above_hull_meV_per_atom": 17, "magnetic_order_without_4f_moments": "antiferromagnetic"}, "notes_on_the_results": {"notes": ["The free electrons' plasma energy is 1.99 eV (2.8 along b, 2.0 along a and 0.1 along c). The plasmon is given for light polarised in the direction in which the crystal conducts best. That polarisation's ε₁ first rises through zero at 1.08 eV, but with an ε₂ of 2.5 that is too damped to count as a plasmon. With such a loss a zero counts only if its width is under a fifth of its energy, and this one's width is 0.35 eV. The lowest zero that is sharp, or has little loss, is the plasmon at 21.11 eV.", "Up to 8 eV, the mean ε₂ of the transitions between bands has local peaks of 4.7 at 2.2 eV and 4.8 at 2.9 eV. For light polarised in the direction in which the crystal conducts best, the ε₂ of the transitions between bands is already over 1 at 0.3 eV, the lowest energy that is looked at, so no onset is given. A clear window, in which it stays under 1 just above the plasmon, is looked for only where the plasmon lies under 5 eV.", "At 633 nm, by axis, ε is 4.5 + 3.3i along b, 4.7 + 2.1i at 12° from a and 6.7 + 5.7i at 12° from c. Depending on the polarisation, the reflectance runs from 16 to 28%, a contrast of 12 points.", "Between 0.5 and 5 eV, a small sphere of it in water absorbs with its most prominent peak at 4.08 eV, where its cross-section for each volume is 31 μm² per μm³ and ε is 1.9 + 2.8i for the polarisation that absorbs most. The sphere's plasmon needs ε₁ near −3.5 and a small ε₂.", "From 0.3 eV, the lowest energy that is looked at, to 0.83 eV the crystal is hyperbolic: ε₁ is negative for one polarisation and positive for another, and in both larger in size than ε₂. The loss matters least at 0.48 eV, where ε is −25 + 7.9i along b and 14 + 3.4i along c. Its upper end is set by the negative ε₁, and just beyond it ε is −2.9 + 3.1i along b.", "The remaining notes are on the crystal's structure and ground state.", "The crystal's structure is within 0.1 Å of space group Pmmm.", "The crystal's relaxation began in space group Pmmm with 19 atoms in the primitive cell, and didn't keep that symmetry.", "Another structure of this formula, one from the Materials Project in space group I4/mmm, lies 9 meV per atom below the crystal.", "The crystal comes out as a metal with its U, which suits insulators: a U favours moments, and an order of charges or orbitals that would open a gap can be missed."]}, "run_times": {"this_property": ["Our DFT code, r²SCAN+U single point with independent-particle optics (38 atoms, 200 k-points, 230 empty bands, spin-polarised): 8.1 h on 16 vCPUs (AMD EPYC)."]}}